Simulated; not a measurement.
{"formula": "BaSnS2", "space_group": "P2_1/c", "property": "relaxed structure and ground state", "method": {"name": "r²SCAN+rVV10", "program": "dft", "spin_orbit_shift_from": {"band gap": "r²SCAN+rVV10+SOC", "formation energy": "r²SCAN+rVV10+SOC"}, "in_general": "The crystal is relaxed with density functional theory in a plane-wave PAW code, using r²SCAN+rVV10, with spin. That is r²SCAN, a meta-GGA functional, with the nonlocal rVV10 term for dispersion forces. DFT starts from a learned potential's guess (PET-MAD or PET-OMat) where that lies near the starting structure, and from the starting structure too where the guess goes far. A few collinear magnetic orders are tried wherever a moment survives, and the relaxation keeps the starting symmetry unless such an order lowers it. All this is at 0 K, for perfectly ordered crystals, without zero-point energy, spin–orbit coupling or a Hubbard U."}, "values": {"volume_Å3_per_atom": 28.8, "density_g_per_cm3": 4.62, "formation_energy_eV_per_atom": -1.531, "cohesive_energy_eV_per_atom": 4.49, "band_gap_eV": 2.02, "least_direct_gap_eV": 2.16, "formation_energy_with_spin_orbit_eV_per_atom": -1.527, "band_gap_with_spin_orbit_eV": 2.0, "magnetic_order": "none"}, "structure": {"cell": {"a": 6.102, "b": 12.155, "c": 6.262, "beta": 97.26}, "sites": [["Ba", "4e", 0.063, 0.1188, 0.2594], ["Sn", "4e", 0.4527, 0.6317, 0.6979], ["S", "4e", 0.1311, 0.125, 0.7669], ["S", "4e", 0.4221, 0.6605, 0.1061]], "relaxed_in": "r²SCAN+rVV10", "starting_structure": "a measured one from the Crystallography Open Database", "before_relaxation": {"space_group": "P2_1/c", "cell": {"a": 6.085, "b": 12.14, "c": 6.236, "beta": 97.06}, "sites": [["Ba", "4e", 0.0567, 0.1204, 0.2589], ["Sn", "4e", 0.4588, 0.6307, 0.6982], ["S", "4e", 0.1249, 0.1239, 0.7668], ["S", "4e", 0.4301, 0.6619, 0.1084]]}}, "measured": ["Measured at an unlisted temperature: a = 6.085 Å, b = 12.140 Å, c = 6.236 Å and β = 97.06° (Iglesias and Steinfink, Acta Crystallographica B 29, 1480, 1973; COD 2106986). The relaxed volume is 0.8% larger. In the measured cell, the relaxed fractional coordinates put every atom within 0.06 Å of its measured place."], "notes_on_the_results": {"notes": ["Relaxed BaSnS₂: space group P2_1/c, 16 atoms in the primitive cell, 28.80 Å³ per atom, 4.62 g/cm³", "Neighbours: Ba has 6 S at 3.14 to 3.22 Å. Sn has 3 S (1 at 2.52, 1 at 2.59 and 1 at 2.61 Å) [SnS₃ trigonal pyramid]. S1 has 1 Sn at 2.52 Å and 4 Ba at 3.14 to 3.19 Å. S2 has 2 Sn at 2.59 and 2.61 Å (110° apart) and 2 Ba at 3.19 and 3.22 Å. The shortest Ba–Sn distance is 3.91 Å.", "Formation energy: −1.531 eV per atom, from bcc Ba (space group Im-3m), grey Sn (space group Fd-3m) and orthorhombic S₈ (space group Fddd).", "Magnetism: no moments survive from a start with parallel spins.", "Band gap (r²SCAN+rVV10): 2.02 eV, indirect, from a point near k = (0.46, 0, −0.36) to the zone-boundary point k = (0.5, 0, 0). The least direct gap is 2.16 eV, at the zone-boundary point k = (0.5, 0, 0). Here k is in the reciprocal axes of the conventional cell.", "Band gap in r²SCAN+rVV10, with spin–orbit coupling: 2.00 eV, against 2.02 eV without it. With it the least direct gap is 2.15 eV.", "In r²SCAN+rVV10 the coupling raises the formation energy by 0.004 eV per atom, to −1.527."]}, "run_times": {"this_calculation": ["r²SCAN+rVV10 single point, 2 runs (16 atoms): 6 s (16 k-points) and 14 s (18 k-points, spin-polarised) on 4 vCPUs (AMD EPYC).", "r²SCAN+rVV10 single point (16 atoms, 84 k-points): 10 s on 16 vCPUs (AMD EPYC).", "r²SCAN+rVV10 relaxation (16 atoms, 18 k-points, 7 steps): 12 s on 16 vCPUs (AMD EPYC).", "r²SCAN+rVV10 single point with band energies, 3 runs (16 atoms, 20 k-points): from 6 s (bands at 33 k-points) to 13 s (bands at 64 k-points) on 16 vCPUs (AMD EPYC), summing to 28 s.", "r²SCAN+rVV10 single point with band energies (16 atoms, 20 k-points, bands at 11 k-points): 14 s on 4 vCPUs (AMD EPYC).", "r²SCAN+rVV10+SOC single point with band energies (16 atoms, 16 k-points, bands at 14 k-points): 16 s on 16 vCPUs (AMD EPYC).", "Together these used 20 vCPU-minutes."]}}